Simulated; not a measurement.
{"series": "Core levels after a step on α-cristobalite SiO₂(101) with 4.9 single silanols per nm²: M(NEtMe)₄ binds at O–H and loses NEtMe as HNEtMe", "what_changes": "the central atom M", "about": "These values are gathered from the members' own records, and the series may have further members that aren't given here. A pair of members is compared in the methods that have both. The methods disagree on it if two put it in opposite orders, each by more than any stated margin, and it's otherwise too close to tell if one is within that margin. Signs are counted likewise. A percentage is null where the mean size is within the margin. Agreement between methods doesn't show that they're right.", "quantities": [{"quantity": "N 1s binding energy from the clean face's vacuum level, in eV", "methods_and_checks": ["Plane-wave PAW DFT in VASP 6.6.1, as the difference of total energies with and without a core hole, corrected on a surface for the hole's periodic images. Each functional takes the same structure, which r²SCAN+rVV10 in our DFT code relaxed, mostly from a learned potential's proposal. Each element's binding energies are tied to one measured line, so the functionals' agreement on their size shows little, and it's their changes between members that test them. The runs have a frozen core, and on our test molecules r²SCAN's 2p shifts of Al, Si, P and S were on average 6 to 7% larger than all-electron PySCF's, by up to 0.6 eV, and some metals' were off by as large a share or more. A small shift whose initial- and final-state parts nearly cancel can be off by a larger one. A member with unlike atoms of an element gives the sort that its note names. Unless the quantity names an element, that atom can be of another element from one member to the next, as the one that binds comes first. Outside metals each face has its own zero, its vacuum level, so a change of binding energy between faces includes that of their potentials, and spectra wouldn't show it as it stands. Members can differ in their site and coverage, and their own records have the known errors."], "members": [{"member": "Hf", "note": "1s of N in C9H24HfN3, bonded to 2 C and Hf; its own record has a doubt; its sort is unchecked against measurements", "r²SCAN": 402.93, "HSE06": 402.99, "PBEsol": 403.12}, {"member": "Zr", "note": "1s of N in C9H24N3Zr, bonded to 2 C and Zr; its own record has a doubt; its sort is unchecked against measurements", "r²SCAN": 402.92, "HSE06": 402.97, "PBEsol": 403.11}], "agreement": {"margin": 0.1, "all methods": {"on_each_member's_sign": {"agree": 2, "disagree": 0}, "on_each_pair's_order": {"agree": 0, "disagree": 0, "too_close_to_tell": 1}}, "HSE06 against r²SCAN": {"on_each_member's_sign": {"agree": 2, "disagree": 0}, "on_each_pair's_order": {"agree": 0, "disagree": 0, "too_close_to_tell": 1}, "mean_difference": 0.055, "mean_absolute_difference_as_percent_of_the_mean_size": 0.0, "mean_absolute_difference_in_changes_between_members_as_percent_of_their_mean_size": null}, "PBEsol against r²SCAN": {"on_each_member's_sign": {"agree": 2, "disagree": 0}, "on_each_pair's_order": {"agree": 0, "disagree": 0, "too_close_to_tell": 1}, "mean_difference": 0.19, "mean_absolute_difference_as_percent_of_the_mean_size": 0.0, "mean_absolute_difference_in_changes_between_members_as_percent_of_their_mean_size": null}}}, {"quantity": "C 1s binding energy from the clean face's vacuum level, in eV", "methods_and_checks": ["Plane-wave PAW DFT in VASP 6.6.1, as the difference of total energies with and without a core hole, corrected on a surface for the hole's periodic images. Each functional takes the same structure, which r²SCAN+rVV10 in our DFT code relaxed, mostly from a learned potential's proposal. Each element's binding energies are tied to one measured line, so the functionals' agreement on their size shows little, and it's their changes between members that test them. The runs have a frozen core, and on our test molecules r²SCAN's 2p shifts of Al, Si, P and S were on average 6 to 7% larger than all-electron PySCF's, by up to 0.6 eV, and some metals' were off by as large a share or more. A small shift whose initial- and final-state parts nearly cancel can be off by a larger one. A member with unlike atoms of an element gives the sort that its note names. Unless the quantity names an element, that atom can be of another element from one member to the next, as the one that binds comes first. Outside metals each face has its own zero, its vacuum level, so a change of binding energy between faces includes that of their potentials, and spectra wouldn't show it as it stands. Members can differ in their site and coverage, and their own records have the known errors."], "members": [{"member": "Hf", "note": "1s of C in C9H24HfN3, bonded to 3 H and N; its own record has a doubt; its sort is unchecked against measurements", "r²SCAN": 290.55, "HSE06": 290.58, "PBEsol": 290.49}, {"member": "Zr", "note": "1s of C in C9H24N3Zr, bonded to 3 H and N; the mean of 2 at 290.66 and 1 at 291.06 in r²SCAN; its own record has a doubt; its sort is unchecked against measurements", "r²SCAN": 290.8, "HSE06": 290.81, "PBEsol": 290.77}], "agreement": {"margin": 0.1, "all methods": {"on_each_member's_sign": {"agree": 2, "disagree": 0}, "on_each_pair's_order": {"agree": 1, "disagree": 0}}, "HSE06 against r²SCAN": {"on_each_member's_sign": {"agree": 2, "disagree": 0}, "on_each_pair's_order": {"agree": 1, "disagree": 0}, "mean_difference": 0.02, "mean_absolute_difference_as_percent_of_the_mean_size": 0.0, "mean_absolute_difference_in_changes_between_members_as_percent_of_their_mean_size": 8.0}, "PBEsol against r²SCAN": {"on_each_member's_sign": {"agree": 2, "disagree": 0}, "on_each_pair's_order": {"agree": 1, "disagree": 0}, "mean_difference": -0.045, "mean_absolute_difference_as_percent_of_the_mean_size": 0.0, "mean_absolute_difference_in_changes_between_members_as_percent_of_their_mean_size": 12.0}}}, {"quantity": "shift from the substrate's own line, of a surface atom that the species has changed, in eV", "methods_and_checks": ["Plane-wave PAW DFT in VASP 6.6.1, as the difference of total energies with and without a core hole, corrected on a surface for the hole's periodic images. Each functional takes the same structure, which r²SCAN+rVV10 in our DFT code relaxed, mostly from a learned potential's proposal. Each element's binding energies are tied to one measured line, so the functionals' agreement on their size shows little, and it's their changes between members that test them. The runs have a frozen core, and on our test molecules r²SCAN's 2p shifts of Al, Si, P and S were on average 6 to 7% larger than all-electron PySCF's, by up to 0.6 eV, and some metals' were off by as large a share or more. A small shift whose initial- and final-state parts nearly cancel can be off by a larger one. A member with unlike atoms of an element gives the sort that its note names. Unless the quantity names an element, that atom can be of another element from one member to the next, as the one that binds comes first. Outside metals each face has its own zero, its vacuum level, so a change of binding energy between faces includes that of their potentials, and spectra wouldn't show it as it stands. Members can differ in their site and coverage, and their own records have the known errors."], "members": [{"member": "Hf", "note": "1s of surface O bonded to Si, and to Hf of the species; its own record has a doubt; its sort is unchecked against measurements", "r²SCAN": -1.64, "HSE06": -1.64, "PBEsol": -1.58}, {"member": "Zr", "note": "1s of surface O bonded to Si, and to Zr of the species; its own record has a doubt; its sort is unchecked against measurements", "r²SCAN": -1.78, "HSE06": -1.77, "PBEsol": -1.72}], "agreement": {"margin": 0.1, "all methods": {"on_each_member's_sign": {"agree": 2, "disagree": 0}, "on_each_pair's_order": {"agree": 1, "disagree": 0}}, "HSE06 against r²SCAN": {"on_each_member's_sign": {"agree": 2, "disagree": 0}, "on_each_pair's_order": {"agree": 1, "disagree": 0}, "mean_difference": 0.005, "mean_absolute_difference_as_percent_of_the_mean_size": 0.3, "mean_absolute_difference_in_changes_between_members_as_percent_of_their_mean_size": 7.1}, "PBEsol against r²SCAN": {"on_each_member's_sign": {"agree": 2, "disagree": 0}, "on_each_pair's_order": {"agree": 1, "disagree": 0}, "mean_difference": 0.06, "mean_absolute_difference_as_percent_of_the_mean_size": 3.5, "mean_absolute_difference_in_changes_between_members_as_percent_of_their_mean_size": 0.0}}}]}